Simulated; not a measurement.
{"material": "monolayer h-BN on W(100)", "family": "monolayer boron nitride on conductors", "design": {"channel": "h-BN", "contact": "W", "face": "(100)"}, "system": "monolayer h-BN on W(100)", "channel": "h-BN", "contact": "W", "contact_structure": "bcc", "contact_face": "(100)", "method": "One unstrained sheet on a slab of the contact, relaxed in r²SCAN+rVV10 by our DFT code, with 0.1 eV of Gaussian smearing, from a structure that the learned potential PET-MAD had chosen and relaxed. The free sheet's HSE06 band edges, with spin–orbit shifts from r²SCAN in VASP, are placed by the electrostatic potential at the sheet's innermost atoms. The values are the cells' weighted mean.", "check_against_measurements": {"summary": "Against published spectra on nine clean conductors (graphite, and faces of Cu, Ni, Pt, Ir, Rh and Ru, such as those of Fernandez et al.), the hole barriers were all too low, by 0.49 eV on average. The change from one contact to another was 0.40 eV off (root mean square), against 0.93 for predicting no change, or 0.39 against 0.52 without Ni. Rh counts at the upper of its two bands, and Ru at an upper band that was read by eye from a figure of Brugger et al. (2008). With the value that they state, the change is 1.14 eV off, against 1.44. A tenth measured contact gave no result. The other properties, the metallic compounds and the layered conductors but graphite weren't compared. These figures are from single relaxations, with no second start close to the contact.", "properties": {"hole barrier": {"bar": "missed, with an error in a change of 1.14 eV if Ru counts at its source's own value, against a bar of 0.40 and 1.44 for predicting no change, though the least resolved change rests on the 0.40 eV that its upper band gives", "least_change_taken_as_resolved": "0.4 eV"}}}, "known_limit": "A grown sheet's large moiré, with its tightly and loosely bound regions, isn't represented. Free h-BN's calculated conduction edge lies at Γ and near the vacuum level, so it is probably a diffuse state outside the sheet, which a contact would move. It was shifted rigidly all the same. The barrier to the sheet's own band at K is about 0.5 eV higher. The relaxation finds one minimum, from a learned potential's choice, though the sheet may have both a close one and a distant one.", "limits": "This is an ideal, clean and static contact to an undoped sheet, unlike a metal that is evaporated straight onto one. The free sheet's edges are moved rigidly, which leaves out the contact's screening of the gap and the mixing of their states. Barriers read from transistors can be far lower. Only pure Fe, Co and Ni have spin, and no charge density wave is looked for. The sheet can shift one thin slab's work function by up to about 0.3 eV.", "caution": "Some of these results are doubtful; see the notes after them.", "definitions": "The electron barrier is the sheet's conduction edge less the Fermi level, and the hole barrier the Fermi level less its valence edge. The spacing is between the two facing planes of atoms. The work of separation parts the two without letting either relax.", "free_sheet": {"structure": "honeycomb", "lattice_A": [2.499, 2.499], "ionisation_energy_eV": 6.576, "electron_affinity_eV": 0.955}, "values": {"electron_barrier_eV": 1.893, "hole_barrier_eV": 3.728, "work_function_of_slab_underside_eV": 4.212, "vacuum_level_change_on_adding_sheet_eV": -0.825, "rigid_work_of_separation_J_per_m2": 1.667, "spacing_between_outer_planes_A": 2.343}, "cells": [{"contact_thickness": "6 planes", "contact_strains": [0.0271, -0.0117], "area_A2": 81.15, "weight": 0.5, "values": {"electron_barrier_eV": 1.911, "hole_barrier_eV": 3.71, "work_function_of_slab_underside_eV": 4.217, "vacuum_level_change_on_adding_sheet_eV": -0.806, "rigid_work_of_separation_J_per_m2": 1.682, "spacing_between_outer_planes_A": 2.342}, "largest_force_eV_per_A": 0.038, "structure_from_learned_potential": {"cell_A": [[-2.499, 8.658, 0.0], [-8.748, -2.165, 0.0], [0.0, 0.0, 24.283]], "symbols": ["B", "N", "B", "N", "B", "N", "B", "N", "B", "N", "B", "N", "B", "N", "B", "N", "B", "N", "B", "N", "B", "N", "B", "N", "B", "N", "B", "N", "B", "N", "W", "W", "W", "W", "W", "W", "W", "W", "W", "W", "W", "W", "W", "W", "W", "W", "W", "W", "W", "W", "W", "W", "W", "W", "W", "W", "W", "W", "W", "W", "W", "W", "W", "W", "W", "W", "W", "W", "W", "W", "W", "W", "W", "W", "W", "W", "W", "W"], "positions_A": [[-12.087, 4.463, 16.979], [-12.084, 5.925, 16.902], [-13.356, 6.657, 16.663], [-13.383, 8.085, 16.992], [-14.631, 8.807, 17.17], [-14.617, 10.237, 17.253], [-9.614, 4.462, 17.118], [-9.606, 5.905, 17.272], [-10.853, 6.634, 17.162], [-10.873, 8.076, 17.136], [-12.122, 8.798, 16.981], [-12.134, 10.247, 16.99], [-13.384, 10.964, 17.167], [-13.358, 12.405, 17.231], [-7.104, 4.448, 16.632], [-7.147, 5.926, 16.785], [-8.36, 6.626, 17.164], [-8.36, 8.064, 17.283], [-9.613, 8.781, 17.165], [-9.613, 10.2, 16.899], [-10.885, 10.935, 16.646], [-10.885, 12.413, 16.814], [-4.586, 4.447, 16.866], [-4.589, 5.912, 16.92], [-5.847, 6.628, 16.639], [-5.886, 8.084, 16.825], [-7.115, 8.793, 17.127], [-7.118, 10.228, 17.243], [-8.35, 10.934, 16.983], [-8.356, 12.376, 16.92], [-4.21, 5.889, 14.66], [-1.198, 4.249, 14.638], [-8.394, 4.77, 14.664], [-5.643, 3.407, 14.66], [-2.718, 1.624, 14.634], [-0.149, -0.1, 14.658], [-7.175, 0.727, 14.661], [-4.267, -1.066, 14.665], [-1.887, 6.478, 13.226], [-7.815, 2.721, 13.156], [-6.277, 5.429, 13.128], [-3.407, 3.77, 13.182], [-0.601, 2.151, 13.209], [-6.579, -1.611, 13.271], [-4.99, 1.101, 13.227], [-2.202, -0.544, 13.159], [-8.436, 4.87, 11.535], [-5.624, 3.247, 11.535], [-4.062, 5.953, 11.535], [-9.998, 2.165, 11.535], [-7.186, 0.541, 11.535], [-4.374, -1.082, 11.535], [-2.812, 1.623, 11.535], [-8.748, -2.165, 11.535], [-6.249, 5.411, 10.041], [-3.437, 3.788, 10.041], [-10.623, 4.329, 10.041], [-7.811, 2.706, 10.041], [-4.999, 1.082, 10.041], [-2.187, -0.541, 10.041], [-9.373, 0.0, 10.041], [-6.561, -1.623, 10.041], [-4.062, 5.953, 8.365], [-1.25, 4.329, 8.365], [-8.436, 4.87, 8.365], [-5.624, 3.247, 8.365], [-2.812, 1.623, 8.365], [0.0, 0.0, 8.365], [-7.186, 0.541, 8.365], [-4.374, -1.082, 8.365], [-10.623, 4.329, 7.0], [-7.811, 2.706, 7.0], [-6.249, 5.411, 7.0], [-3.437, 3.788, 7.0], [-9.373, 0.0, 7.0], [-6.561, -1.623, 7.0], [-4.999, 1.082, 7.0], [-2.187, -0.541, 7.0]]}, "structure_after_dft": {"cell_A": [[-2.499, 8.658, 0.0], [-8.748, -2.165, 0.0], [0.0, 0.0, 24.283]], "symbols": ["B", "N", "B", "N", "B", "N", "B", "N", "B", "N", "B", "N", "B", "N", "B", "N", "B", "N", "B", "N", "B", "N", "B", "N", "B", "N", "B", "N", "B", "N", "W", "W", "W", "W", "W", "W", "W", "W", "W", "W", "W", "W", "W", "W", "W", "W", "W", "W", "W", "W", "W", "W", "W", "W", "W", "W", "W", "W", "W", "W", "W", "W", "W", "W", "W", "W", "W", "W", "W", "W", "W", "W", "W", "W", "W", "W", "W", "W"], "positions_A": [[-12.121, 4.498, 16.971], [-12.131, 5.964, 16.898], [-13.41, 6.688, 16.638], [-13.453, 8.127, 16.916], [-14.688, 8.847, 17.202], [-14.672, 10.274, 17.319], [-9.665, 4.486, 17.148], [-9.644, 5.932, 17.293], [-10.889, 6.667, 17.131], [-10.917, 8.106, 17.022], [-12.186, 8.839, 16.814], [-12.204, 10.291, 16.914], [-13.444, 11.001, 17.201], [-13.403, 12.439, 17.308], [-7.151, 4.479, 16.629], [-7.183, 5.95, 16.778], [-8.401, 6.653, 17.134], [-8.398, 8.091, 17.293], [-9.657, 8.801, 17.13], [-9.669, 10.228, 16.896], [-10.936, 10.972, 16.629], [-10.938, 12.453, 16.782], [-4.625, 4.473, 16.833], [-4.626, 5.947, 16.861], [-5.893, 6.659, 16.632], [-5.944, 8.115, 16.788], [-7.156, 8.832, 17.15], [-7.165, 10.257, 17.31], [-8.395, 10.953, 16.97], [-8.402, 12.396, 16.86], [-4.158, 5.851, 14.63], [-1.197, 4.18, 14.623], [-8.411, 4.832, 14.614], [-5.584, 3.382, 14.629], [-2.658, 1.653, 14.622], [-0.218, -0.169, 14.689], [-7.149, 0.819, 14.692], [-4.328, -1.083, 14.617], [-1.878, 6.469, 13.208], [-7.806, 2.722, 13.153], [-6.277, 5.428, 13.141], [-3.408, 3.771, 13.147], [-0.59, 2.145, 13.184], [-6.59, -1.606, 13.233], [-4.979, 1.097, 13.208], [-2.199, -0.553, 13.154], [-8.436, 4.87, 11.549], [-5.624, 3.247, 11.549], [-4.062, 5.953, 11.549], [-9.998, 2.165, 11.549], [-7.186, 0.541, 11.549], [-4.374, -1.082, 11.549], [-2.812, 1.623, 11.549], [-8.748, -2.165, 11.549], [-6.249, 5.411, 10.036], [-3.437, 3.788, 10.036], [-10.623, 4.329, 10.036], [-7.811, 2.706, 10.036], [-4.999, 1.082, 10.036], [-2.187, -0.541, 10.036], [-9.373, 0.0, 10.036], [-6.561, -1.623, 10.036], [-4.062, 5.953, 8.403], [-1.25, 4.329, 8.403], [-8.436, 4.87, 8.403], [-5.624, 3.247, 8.403], [-2.812, 1.623, 8.403], [0.0, 0.0, 8.403], [-7.186, 0.541, 8.403], [-4.374, -1.082, 8.403], [-10.623, 4.329, 7.028], [-7.811, 2.706, 7.028], [-6.249, 5.411, 7.028], [-3.437, 3.788, 7.028], [-9.373, 0.0, 7.028], [-6.561, -1.623, 7.028], [-4.999, 1.082, 7.028], [-2.187, -0.541, 7.028]]}}, {"contact_thickness": "7 planes", "contact_strains": [0.0271, -0.0117], "area_A2": 81.15, "weight": 0.5, "values": {"electron_barrier_eV": 1.875, "hole_barrier_eV": 3.746, "work_function_of_slab_underside_eV": 4.208, "vacuum_level_change_on_adding_sheet_eV": -0.844, "rigid_work_of_separation_J_per_m2": 1.653, "spacing_between_outer_planes_A": 2.343}, "largest_force_eV_per_A": 0.013, "structure_from_learned_potential": {"cell_A": [[-2.499, 8.658, 0.0], [-8.748, -2.165, 0.0], [0.0, 0.0, 25.854]], "symbols": ["B", "N", "B", "N", "B", "N", "B", "N", "B", "N", "B", "N", "B", "N", "B", "N", "B", "N", "B", "N", "B", "N", "B", "N", "B", "N", "B", "N", "B", "N", "W", "W", "W", "W", "W", "W", "W", "W", "W", "W", "W", "W", "W", "W", "W", "W", "W", "W", "W", "W", "W", "W", "W", "W", "W", "W", "W", "W", "W", "W", "W", "W", "W", "W", "W", "W", "W", "W", "W", "W", "W", "W", "W", "W", "W", "W", "W", "W", "W", "W", "W", "W", "W", "W", "W", "W"], "positions_A": [[-14.59, 4.46, 18.209], [-14.631, 5.916, 18.399], [-15.86, 6.624, 18.702], [-15.863, 8.059, 18.823], [-17.095, 8.766, 18.561], [-17.101, 10.207, 18.502], [-12.084, 4.459, 18.558], [-12.081, 5.921, 18.481], [-13.352, 6.654, 18.242], [-13.38, 8.081, 18.574], [-14.628, 8.803, 18.753], [-14.614, 10.234, 18.838], [-15.831, 10.937, 18.448], [-15.834, 12.403, 18.502], [-9.611, 4.458, 18.692], [-9.602, 5.901, 18.844], [-10.849, 6.63, 18.734], [-10.87, 8.072, 18.708], [-12.12, 8.795, 18.561], [-12.132, 10.243, 18.571], [-13.381, 10.96, 18.749], [-13.354, 12.402, 18.808], [-7.1, 4.442, 18.201], [-7.146, 5.923, 18.348], [-8.357, 6.622, 18.733], [-8.356, 8.059, 18.854], [-9.61, 8.776, 18.736], [-9.61, 10.196, 18.478], [-10.882, 10.929, 18.222], [-10.882, 12.409, 18.385], [-4.215, 5.88, 16.245], [-1.195, 4.247, 16.218], [-8.386, 4.77, 16.243], [-5.639, 3.415, 16.245], [-2.716, 1.624, 16.213], [-0.16, -0.1, 16.239], [-7.18, 0.74, 16.243], [-4.262, -1.071, 16.245], [-1.888, 6.478, 14.791], [-7.814, 2.723, 14.716], [-6.278, 5.43, 14.686], [-3.406, 3.771, 14.745], [-0.602, 2.153, 14.77], [-6.579, -1.61, 14.832], [-4.99, 1.102, 14.791], [-2.202, -0.545, 14.72], [-8.436, 4.87, 13.137], [-5.624, 3.247, 13.137], [-4.062, 5.953, 13.137], [-9.998, 2.165, 13.137], [-7.186, 0.541, 13.137], [-4.374, -1.082, 13.137], [-2.812, 1.623, 13.137], [-8.748, -2.165, 13.137], [-6.249, 5.411, 11.573], [-3.437, 3.788, 11.573], [-10.623, 4.329, 11.573], [-7.811, 2.706, 11.573], [-4.999, 1.082, 11.573], [-2.187, -0.541, 11.573], [-9.373, 0.0, 11.573], [-6.561, -1.623, 11.573], [-4.062, 5.953, 10.026], [-1.25, 4.329, 10.026], [-8.436, 4.87, 10.026], [-5.624, 3.247, 10.026], [-2.812, 1.623, 10.026], [0.0, 0.0, 10.026], [-7.186, 0.541, 10.026], [-4.374, -1.082, 10.026], [-10.623, 4.329, 8.38], [-7.811, 2.706, 8.38], [-6.249, 5.411, 8.38], [-3.437, 3.788, 8.38], [-9.373, 0.0, 8.38], [-6.561, -1.623, 8.38], [-4.999, 1.082, 8.38], [-2.187, -0.541, 8.38], [-8.436, 4.87, 7.0], [-5.624, 3.247, 7.0], [-4.062, 5.953, 7.0], [-9.998, 2.165, 7.0], [-7.186, 0.541, 7.0], [-4.374, -1.082, 7.0], [-2.812, 1.623, 7.0], [-8.748, -2.165, 7.0]]}, "structure_after_dft": {"cell_A": [[-2.499, 8.658, 0.0], [-8.748, -2.165, 0.0], [0.0, 0.0, 25.854]], "symbols": ["B", "N", "B", "N", "B", "N", "B", "N", "B", "N", "B", "N", "B", "N", "B", "N", "B", "N", "B", "N", "B", "N", "B", "N", "B", "N", "B", "N", "B", "N", "W", "W", "W", "W", "W", "W", "W", "W", "W", "W", "W", "W", "W", "W", "W", "W", "W", "W", "W", "W", "W", "W", "W", "W", "W", "W", "W", "W", "W", "W", "W", "W", "W", "W", "W", "W", "W", "W", "W", "W", "W", "W", "W", "W", "W", "W", "W", "W", "W", "W", "W", "W", "W", "W", "W", "W"], "positions_A": [[-14.636, 4.493, 18.204], [-14.685, 5.946, 18.364], [-15.899, 6.664, 18.72], [-15.908, 8.091, 18.862], [-17.14, 8.785, 18.529], [-17.143, 10.231, 18.426], [-12.117, 4.498, 18.529], [-12.125, 5.965, 18.482], [-13.402, 6.687, 18.209], [-13.446, 8.126, 18.492], [-14.683, 8.846, 18.761], [-14.668, 10.272, 18.878], [-15.868, 10.965, 18.402], [-15.87, 12.437, 18.426], [-9.659, 4.484, 18.72], [-9.638, 5.929, 18.876], [-10.884, 6.663, 18.716], [-10.912, 8.104, 18.62], [-12.178, 8.835, 18.423], [-12.198, 10.287, 18.492], [-13.44, 10.998, 18.761], [-13.398, 12.437, 18.862], [-7.148, 4.476, 18.205], [-7.181, 5.95, 18.342], [-8.396, 6.651, 18.715], [-8.391, 8.088, 18.876], [-9.65, 8.799, 18.716], [-9.666, 10.224, 18.483], [-10.93, 10.968, 18.211], [-10.93, 12.45, 18.365], [-4.141, 5.864, 16.197], [-1.175, 4.214, 16.194], [-8.415, 4.834, 16.192], [-5.586, 3.359, 16.197], [-2.675, 1.616, 16.194], [-0.224, -0.171, 16.266], [-7.149, 0.82, 16.266], [-4.332, -1.082, 16.191], [-1.876, 6.469, 14.768], [-7.803, 2.721, 14.72], [-6.267, 5.422, 14.713], [-3.41, 3.772, 14.728], [-0.604, 2.152, 14.751], [-6.591, -1.606, 14.796], [-4.978, 1.095, 14.768], [-2.197, -0.556, 14.719], [-8.436, 4.87, 13.139], [-5.624, 3.247, 13.139], [-4.062, 5.953, 13.139], [-9.998, 2.165, 13.139], [-7.186, 0.541, 13.139], [-4.374, -1.082, 13.139], [-2.812, 1.623, 13.139], [-8.748, -2.165, 13.139], [-6.249, 5.411, 11.586], [-3.437, 3.788, 11.586], [-10.623, 4.329, 11.586], [-7.811, 2.706, 11.586], [-4.999, 1.082, 11.586], [-2.187, -0.541, 11.586], [-9.373, 0.0, 11.586], [-6.561, -1.623, 11.586], [-4.062, 5.953, 10.029], [-1.25, 4.329, 10.029], [-8.436, 4.87, 10.029], [-5.624, 3.247, 10.029], [-2.812, 1.623, 10.029], [0.0, 0.0, 10.029], [-7.186, 0.541, 10.029], [-4.374, -1.082, 10.029], [-10.623, 4.329, 8.42], [-7.811, 2.706, 8.42], [-6.249, 5.411, 8.42], [-3.437, 3.788, 8.42], [-9.373, 0.0, 8.42], [-6.561, -1.623, 8.42], [-4.999, 1.082, 8.42], [-2.187, -0.541, 8.42], [-8.436, 4.87, 7.037], [-5.624, 3.247, 7.037], [-4.062, 5.953, 7.037], [-9.998, 2.165, 7.037], [-7.186, 0.541, 7.037], [-4.374, -1.082, 7.037], [-2.812, 1.623, 7.037], [-8.748, -2.165, 7.037]]}}], "notes_on_the_results": {"notes": ["in the first cell, the atoms of the sheet's lowest plane differ in height by 0.7 Å, so the barriers are means over unlike places", "in the second cell, the atoms of the sheet's lowest plane differ in height by 0.7 Å, so the barriers are means over unlike places", "the sheet is chemically bound, by over 1 J/m², so mixed states may lie in its gap, and the barriers only say where the free sheet's edges would lie"]}, "run_times": ["starting structure from the learned potential PET-MAD, 2 runs (78 to 86 atoms): 56 to 57 s each on 16 vCPUs (AMD EPYC).", "r²SCAN+rVV10 relaxation in our DFT code, 2 runs (78 to 86 atoms): 448 to 600 s each on 16 vCPUs (Intel Xeon).", "r²SCAN+rVV10 single point in our DFT code, 2 runs (78 to 86 atoms): 55 to 184 s each on 60 vCPUs (AMD EPYC).", "r²SCAN+rVV10 single points on the whole and its two parts in our DFT code, 2 runs (78 to 86 atoms): 100 to 119 s each on 16 vCPUs (Intel Xeon)."]}